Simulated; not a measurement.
{"formula": "In5Sn2Bi5", "space_group": "C2/m", "property": "vacancy", "of": {"defect": "Sn vacancy", "charge": 0}, "method": {"name": "r²SCAN+rVV10 supercell, relaxed in a fixed cell", "program": "dft", "known_error": "In 25 pure metals the vacancy's energy was 0.3 eV from the measured one on average and up to 1.1 eV off; no alloy or metallic compound was checked, and of magnetic compounds only two oxides, whose O vacancies were 0.3 and 0.9 eV too high."}, "notes": ["The values leave out spin–orbit coupling."], "caution": "The crystal's structure or ground state is in some doubt; see the notes after the results.", "structure": {"cell": {"a": 11.89, "b": 5.439, "c": 11.631, "beta": 113.09}, "sites": [["In", "2a", 0, 0, 0], ["In", "4i", 0.221, 0, 0.5503], ["In", "4i", 0.2405, 0, 0.2593], ["Sn", "4i", 0.464, 0, 0.7963], ["Bi", "2d", 0, 0.5, 0.5], ["Bi", "4i", 0.028, 0, 0.6965], ["Bi", "4i", 0.2972, 0, 0.9499]], "relaxed_in": "r²SCAN+rVV10", "starting_structure": "a calculated one from the Alexandria database"}, "values": {"formation_energy_with_its_atom_put_in_its_element_eV": null, "element_as": null, "change_of_net_moment_muB": null}, "ground_state": {"method": "r²SCAN+rVV10", "program": "dft", "energy_above_hull_meV_per_atom": 120, "magnetic_order": "none"}, "notes_on_the_results": {"notes": ["Its energy isn't settled. Of the 30 atoms over 5.4 Å away, it moves 10 by more than the 0.5 Å that is allowed. The largest such move is Bi's 1.31 Å, so the supercell may be too small for it, or the crystal unstable. The crystal itself has a lower form, into which the defect lets it relax. With the atom put back, the supercell of 48 atoms relaxes to 24 meV per atom under the crystal, or 1.15 eV in all. There Bi has moved furthest, by 1.69 Å, and to within 0.1 Å the space group is Pm. In a supercell of 48 atoms that repeats every 10.9 Å, the calculation gave 0.11 eV for the vacancy, against grey Sn (space group Fd-3m). The vacancy is set against the supercell relaxed without it, which lies 1.15 eV under the undistorted crystal. A lone vacancy's energy in this crystal may be very different, so nothing here counts as a value. A learned potential (PET-OMat) gave DFT its first guess.", "The remaining notes are on the crystal's structure and ground state.", "Started from a learned potential's guess instead, DFT relaxes the crystal into another form, with space group C2/m and 29.80 Å³ per atom, which is 14 meV per atom lower, and which the energy above the hull doesn't count."]}, "run_times": {"this_property": ["The learned potential PET-OMat, relaxations of a supercell with a vacancy (47 atoms, 1 defect position): 2.5 min on 16 vCPUs (AMD EPYC).", "r²SCAN+rVV10 relaxation in a fixed cell (47 atoms, 16 k-points, 12 steps): 2.3 min on 16 vCPUs (AMD EPYC).", "r²SCAN+rVV10 relaxation in a fixed cell, 2 runs (16 k-points): 8 s (48 atoms, 13 steps) and 9 s (47 atoms, 16 steps) on one H100 GPU.", "r²SCAN+rVV10 single point, 2 runs: 4 s (12 atoms, 480 k-points) and 8 s (48 atoms, 120 k-points) on one H100 GPU.", "r²SCAN+rVV10 single point, 2 runs: 23 s (12 atoms, 64 k-points) and 77 s (47 atoms, 16 k-points) on 4 vCPUs.", "r²SCAN+rVV10 single point (47 atoms, 120 k-points): 3.1 min on 16 vCPUs (AMD EPYC).", "Together these used 2.2 vCPU-hours and 29 s of an H100.", "Its runs, timed or not, include those on the perfect crystal, but not any shared ones behind its element's energy."]}}